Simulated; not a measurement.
{"formula": "SrCuScSe3", "space_group": "Cmcm", "property": "refractive index and optical absorption", "method": {"name": "r²SCAN by independent particles, moved to HSE06's gap, without excitons, local fields, phonons or spin–orbit coupling", "program": "dft", "known_error": "In our tests on 54 crystals with direct gaps over 1.2 eV, it missed the refractive index measured below the gap by 3% on average, while Abbe numbers were about a quarter too high, and absorption near the edge was often only half the measured."}, "notes": ["The onsets share the error of HSE06's gap. In our tests on 80 compounds of Cu or Ag, HSE06 missed the measured gap by 0.35 eV on average, and was usually too narrow.", "Coordinates of k are in the reciprocal axes of the conventional cell.", "The remaining notes are on the crystal's structure and ground state.", "r²SCAN puts Cu's and Ag's filled d levels too high, so such a compound's gap is typically 0.6 to 1.1 eV too narrow, and can close."], "caution": "Some of these results are doubtful; see the notes after them.", "values": {"refractive_index_at_long_wavelengths": 2.69, "electronic_permittivity": 7.26, "refractive_index_at_589_nm": 3.01, "refractive_index_at_589_nm_by_polarisation": {"along a": 3.03, "along b": 2.91, "along c": 3.1}, "birefringence_at_long_wavelengths": 0.151, "birefringence_at_589_nm": 0.198, "abbe_number": null, "onset_of_direct_absorption_at_1_per_μm_eV": 1.9, "onset_above_band_gap_eV": 0.35, "onset_of_direct_absorption_at_10_per_μm_eV": 2.82, "direct_absorption_at_589_nm_per_μm": 1.1, "efficiency_of_an_ideal_solar_cell_0.5_μm_thick_by_direct_absorption_percent": 17.1}, "structure": {"cell": {"a": 3.987, "b": 13.435, "c": 10.186}, "sites": [["Sr", "4c", 0, 0.2484, 0.25], ["Cu", "4c", 0, 0.5296, 0.25], ["Sc", "4a", 0, 0, 0], ["Se", "4c", 0, 0.9249, 0.25], ["Se", "8f", 0, 0.3659, 0.5572]], "relaxed_in": "r²SCAN", "starting_structure": "a calculated one from the Open Quantum Materials Database"}, "ground_state": {"method": "r²SCAN", "program": "dft", "energy_above_hull_meV_per_atom": 0, "magnetic_order": "none"}, "notes_on_the_results": {"notes": ["Every transition is moved up by 0.67 eV, which makes the least direct gap 1.82 eV, as in HSE06. The band gap in HSE06 is 1.55 eV, and without phonons nothing is absorbed between the two.", "The transition across r²SCAN's least direct gap, at the zone-boundary point k = (0, 1, 0), is weak: its Kane energy 2|p|²/m is 0.03 eV, as a mean over polarisations (0.10 along a, 0.00 along b and 0.00 along c). The first transition at that point whose mean Kane energy is 1 eV or more lies 1.24 eV higher.", "Some polarisation reaches 1 per μm at 1.86 eV, and at 2.58 eV all of them do, a spread of 0.72 eV. By axis, it is first reached at 1.86 eV along a, 2.20 eV along b and 2.58 eV along c.", "Up to 9 eV, the mean ε₂, smoothed by 0.1 eV, has peaks of 9.9 at 3.4 eV, 9.2 at 5.4 eV and 7.6 at 7.7 eV.", "Light of 589 nm lies above the direct gap, so the index there is the real part of a complex one, which we haven't tested and which can change fast with the wavelength. The mean index rises by 0.2956 from 656 to 486 nm, for an Abbe number of 6.8, which doesn't count, since the crystal absorbs at or near those wavelengths.", "Sunlight (AM1.5G) offers 27.2 mA/cm² above the band gap of 1.55 eV, of which a film 500 nm thick on a mirror, with no reflection at its front, absorbs 15.0 by direct transitions. With only the radiative loss of a perfect absorber with that gap, a film's efficiency would be 17.1%.", "Spin–orbit coupling, which is left out, narrows the band gap by 0.05 eV, and may move the onsets by as much.", "The remaining notes are on the crystal's structure and ground state.", "The crystal's relaxation began in space group Pnma with 24 atoms in the primitive cell, and ended within 0.03 Å of the higher symmetry of space group Cmcm."]}, "run_times": {"this_property": ["HSE06 single point with band energies (12 atoms, 81 k-points, bands at 3 k-points): 43 s on 16 vCPUs (AMD EPYC).", "r²SCAN single point with independent-particle optics (12 atoms, 144 k-points, 160 bands, k·p interpolation between the k-points): 84 s on 4 vCPUs (AMD EPYC).", "r²SCAN single point with independent-particle optics (12 atoms, 144 k-points, 1 k-point for the optics, 38 empty bands): 36 s on 4 vCPUs (AMD EPYC).", "Together these used 19 vCPU-minutes."]}}